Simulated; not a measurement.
{"formula": "WO3", "space_group": "P2_1/c", "property": "point defect", "of": {"defect": "Sn on W's site"}, "method": {"name": "r²SCAN supercell at one k-point, searched from several starting structures in PBEsol, relaxed in VASP, given its energies by single points in our DFT code, corrected for its size, and set against HSE06's band edges, with VASP's changes of energy in a larger supercell of 160 atoms", "program": "VASP 6.6.1 for the supercells' structures, with our DFT code for their energies, our DFT code for the band edges and the permittivity, and pydefect 0.10.1 for the correction", "known_error": "This sort of defect wasn't checked systematically, but donors' levels deeper than 0.1 eV were 0.4 eV from measured ones on average, and anion vacancies' 0.6 eV; formation energies were 0.5 eV off for Schottky and Frenkel pairs, nearly all in halides, and a like calculation of neutral oxygen vacancies was 0.8 eV off; those tests had no larger supercell. All those tests but the oxygen vacancies' had VASP's energies for the supercells, and not our DFT code's. The cells weren't relaxed again in our DFT code, which would usually change the energies only slightly. A capture's relaxation and emission peak are more sensitive to that."}, "notes": ["Charges from +2 to −2 were calculated, in a supercell of 64 atoms whose images lie 10.4 Å apart. There, at one mean-value k-point, away from Γ, VASP relaxed 56 defect structures with PBEsol, and then, with r²SCAN, the best at each charge that the defect held. A relaxation stops, often at its first step in the second functional, once it is predicted to gain under 4 meV more in the first or 8 meV in the second, and that gain is counted. One that runs out of steps may have up to 50 meV left. The size correction (after Kumagai and Oba) uses a static permittivity of 10 to 60 by axis.", "O₂ is taken as no richer than at 1000 K and 1 bar, and all else is at 0 K.", "This Sn has no valence electron left to give once the defect's charge is −2, so at +2 the further holes are on the host's atoms. Only the nearest neighbours are listed, so longer bonds may be left out. In such a compound of W, HSE06's gap may be too wide as well as too narrow, and the levels' depths err with it. The edges' error also passes into the formation energies of charged states, and of those with a shallow or localised carrier.", "The remaining notes are on the crystal's structure and ground state.", "The gap in r²SCAN is typically 20 to 30% too narrow, by our tests."], "caution": "Some of these results are doubtful; see the notes after them.", "values": {"host_band_gap_eV": 3.09, "stable_charges": null, "transition_levels": [{"charges": "+2/+1", "above_valence_band_eV": 1.04, "below_conduction_band_eV": 2.04}, {"charges": "+1/0", "above_valence_band_eV": null, "below_conduction_band_eV": null}, {"charges": "0/-1", "above_valence_band_eV": null, "below_conduction_band_eV": null}, {"charges": "-1/-2", "above_valence_band_eV": 1.15, "below_conduction_band_eV": 1.93}], "formation_energy_with_fermi_level_at_valence_band_top_eV": {"+2": 1.81, "+1": 2.85, "0": null, "-1": 5.09, "-2": 6.25}, "formation_energy_with_fermi_level_in_mid_gap_eV": 3.16, "growth_for_these_energies": {"favours_the_defect": "most", "chemical_potentials_from_elements_at_0_K_eV": {"Sn": -3.41, "W": -5.95}, "in_equilibrium_with": ["O₂ gas at 1000 K and 1 bar", "solid SnO₂ from the Materials Project"]}, "unpaired_electrons": {"+2": 0, "+1": 1, "0": 0, "-1": 1, "-2": 0}, "capture_of_a_carrier": {"charge_before": -1, "captures": "electron", "zero_phonon_line_eV": 1.93, "relaxation_energy_eV": null, "mean_phonon_energy_meV": null, "huang_rhys_factor": null, "classical_barrier_to_nonradiative_capture_eV": null, "emission_peak_if_radiative_eV": null, "emission_width_at_300_K_eV": null}}, "structure": {"cell": {"a": 5.285, "b": 5.193, "c": 7.742, "beta": 91.37}, "sites": [["W", "4e", 0.2458, 0.2351, 0.2139], ["O", "4e", 0.0395, 0.5372, 0.2827], ["O", "4e", 0.2482, 0.1849, 0.4941], ["O", "4e", 0.4687, 0.5315, 0.7173]], "relaxed_in": "r²SCAN", "starting_structure": "a calculated one from the Materials Project"}, "ground_state": {"method": "r²SCAN", "program": "our DFT code", "energy_above_hull_meV_per_atom": 0, "magnetic_order": "none"}, "notes_on_the_results": {"notes": ["Aligned by the mean electrostatic potential, HSE06's valence-band top lies 0.68 eV below r²SCAN's, and its conduction-band bottom 0.28 eV above r²SCAN's, whose gap is 2.12 eV with the supercell's settings. These values leave out spin–orbit coupling, which narrows the ground state's gap by 0.02 eV. Unless it is said below, a deep level stays put while those edges move, so its depth changes by that edge's shift.", "The formation energies and levels are from single points in our DFT code with r²SCAN, at the same k-point, on the structures that VASP relaxed: the perfect cell's and the defect's at charges of +2, +1, 0, −1 and −2. The elements' energies are our DFT code's too, as the chemical potentials are. The structures, the spins, the orbitals that decide which states count, the changes in the larger supercell and the relaxation that follows a capture are VASP's. So are r²SCAN's own gap and band edges above.", "With r²SCAN, VASP also relaxed the states that are stable or nearly so in a larger supercell, of 160 atoms whose images lie 13.9 Å apart, and corrected them likewise. That changed their energies by +0.02 eV at +2, +0.02 eV at +1, +0.16 eV at 0, −0.02 eV at −1 and +0.07 eV at −2. The results include those changes, while the structures, the relaxation that follows a capture and any other state's energy are the first cell's. Counting from the valence-band top, the first cell alone gave (+2/+1) at 1.04 eV; (+1/−2) at 1.12 eV. Not all of that is settled.", "At a charge of −2, it has 6 O at 1.99 to 2.17 Å, where W had 6 O at 1.75 to 2.18 Å. At a charge of −1, with one unpaired electron and 70% of the atoms' spin on one O, it has 6 O at 2.00 to 2.07 Å, where W had 6 O at 1.75 to 2.18 Å. At a charge of +1, with one unpaired electron and 92% of the atoms' spin on two O, it has 6 O at 1.94 to 2.23 Å, where W had 5 O at 1.75 to 2.00 Å, and lies 0.5 Å off the site, and one O atom has moved 1.4 Å off its site, and two O have formed a bond of 1.39 Å. At a charge of +2, it has 5 O at 1.93 to 2.11 Å, where W had 5 O at 1.75 to 2.00 Å (of which 1 O is now 2.49 Å away), and lies 0.7 Å off the site, and one O atom has moved 2.0 Å off its site, and two O have formed a bond of 1.45 Å.", "At a charge of 0 it or the atoms near it can rearrange, but the best such structure that was found misses being stable by 0.71 eV where it comes nearest: it has 6 O at 1.96 to 2.10 Å, where W had 6 O at 1.75 to 2.18 Å, and lies 0.4 Å off the site, and one O atom has moved 1.2 Å off its site, and two O have formed a bond of 1.58 Å.", "At a charge of −1 the defect can capture an electron from the conduction-band bottom, which frees 1.93 eV. The energy that the atoms then give to phonons is too sensitive to the small forces that were left on the initial structure, so it isn't given, and nor is what follows from it. Any error in HSE06's gap passes into these energies.", "The closed shell at a charge of 0 came out unstable beside a stable open one, from whose structure it wasn't started. So a lower form or spin of it may have been missed, and its energy and levels aren't settled.", "These numbers aren't settled, and are only for information. The charges that came out stable are +2, +1, −1 and −2. With the Fermi level at the valence-band top, the formation energy came out at 4.68 eV at a charge of 0. Counted from the valence-band top, the runs put the level (+1/−1) at 1.12 eV.", "This defect has no settled list of stable charges in r²SCAN, HSE06 or DD-RSH-CAM, so the functionals aren't compared on those, or on whether it has donor or acceptor levels. The one level that can be compared is (−1/−2): r²SCAN and DD-RSH-CAM put it 37% and 54% of the way up their gaps, and differ by 17% of the gap. Levels that aren't settled in r²SCAN, HSE06 or DD-RSH-CAM are left out of this comparison, and the functionals may differ more on those. These results aren't independent: each hybrid starts from r²SCAN's structures and spins and tries no other charge, and r²SCAN takes HSE06's band edges. The programs differ too, since r²SCAN's energies are our DFT code's and a hybrid's are VASP's, which can account for part of any disagreement. In r²SCAN, the two programs put this defect's levels up to 0.08 eV apart, or 2.6% of the gap."]}, "run_times": {"this_property": ["Our DFT code, r²SCAN single point, 7 runs: from 5 s (16 atoms, 48 k-points) to 52 s (64 atoms, 1 k-point, spin-polarised, charged cell) on 4 vCPUs, summing to 3.2 min.", "Our DFT code, HSE06 single point with band energies (16 atoms, 48 k-points, bands at 4 k-points): 72 s on 16 vCPUs (Intel Xeon).", "Our DFT code, r²SCAN single point with band energies (16 atoms, 96 k-points, bands at 4 k-points): 7 s on 4 vCPUs (AMD EPYC).", "Our DFT code, r²SCAN DFPT Γ-point phonons, permittivity and Born charges with their ground state (16 atoms, 72 k-points, further k-points of its own for the field's response): 84 s on 16 vCPUs (Intel Xeon).", "pydefect, finite-size charge corrections, 44 runs: 1 to 5 s each on 4 vCPUs, summing to 98 s.", "Its runs, timed or not, include those on the perfect crystal, and any on an element, but not those behind its hull of competing phases."]}}